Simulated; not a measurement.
{"material": "amorphous SiO₂/largely crystalline HfO₂ with an oxide layer of 75% Mo and 25% Te", "family": "dipole layers between amorphous silica and largely crystalline hafnia", "design": {"dopant": "Te", "codopant": "Mo", "share": 75}, "added_cations_1e14_per_cm2": {"Mo": 5.44, "Te": 1.81}, "method": "Learned potentials made this structure. NEP89 quenched the two films, and PET-MAD relaxed them, and then, with every mass set to 25 u, melted the middle of the stack at 5000 K, held it at 3200 K for 4.5 ps, cooled it to 1400 K in 9 ps and then to 100 K, and relaxed it. r²SCAN at 500 eV (PAW, Γ point, dipole correction) then relaxed it for up to 12 steps, towards 0.12 eV/Å. Atoms tagged 0 stayed where the potentials put them, and those tagged 2 moved as one body. The undoped stacks' and crystalline oxides' values were calculated beforehand in the DFT code, with the same PAW files. A threshold shift is the vacuum step of a blank, which is the same stack with a layer of HfO₂, less this stack's.", "check_against_measurements": "This method missed its check: for six elements, differences between mean shifts were 0.32 V off, where 0.25 was allowed and predicting no change gives 0.44. That supports a large change's direction, and not its size. The other quantities are unchecked. No measured shift was compared for Mo. No measured shift was compared for Te.", "limits": "There is no silicon channel, gate metal or fixed charge, and the layer was put at the interface by hand. The potentials have no explicit long-range electrostatics. PET-MAD's energies favour large dipoles more than r²SCAN's do, so it probably exaggerates differences between layers. The slab's free faces can set its gap. The melt's height is fixed by an assumed volume for each oxide, which the added thickness mostly repeats.", "note": "This is one small glass. Its step scatters from glass to glass by 0.6 to 1.2 V, depending on the layer, so only the mean of many is a prediction. A state's shares are as the DFT code divides it among the atoms, and another division would give other shares.", "zero_of_the_shifts": "The blank only adds HfO₂ to HfO₂, which should shift nothing, yet its vacuum step lies 0.26 ± 0.05 V from that of the stack with no layer, for an unknown cause. So the zero of these shifts is unsure by about that much, and those from the blank were mostly more negative than the measured ones.", "threshold_shift_of_all_cells_V": {"mean": -0.479, "standard_error": 0.072, "cells": 123, "mean_from_the_stack_with_no_layer": -0.195}, "r2SCAN": {"vacuum_step_hafnia_less_silica_eV": -0.524, "slab_gap_eV": 1.992, "highest_filled_state_shares": {"O": 0.94, "Si": 0.0, "Hf": 0.05, "Mo": 0.0, "Te": 0.0}, "lowest_empty_state_shares": {"O": 0.4, "Si": 0.0, "Hf": 0.0, "Mo": 0.58, "Te": 0.02}, "threshold_shift_V": -0.475, "largest_force_left_eV_per_angstrom": 0.15, "dopants": {"Mo": {"effective_coordination_number": 3.98, "oxygen_bond_angstrom": 1.78, "share_of_its_oxygens_on_Si": 0.05, "share_of_its_oxygens_on_Hf": 0.41}, "Te": {"effective_coordination_number": 3.28, "oxygen_bond_angstrom": 1.924, "share_of_its_oxygens_on_Si": 0.14, "share_of_its_oxygens_on_Hf": 0.43}}, "Si_O_Si_bridges": 47, "oxygens_on_one_Si": 2, "O_O_bonds": 0}, "structure_from_the_learned_potentials": {"cell_angstrom": [10.5, 10.5, 31.0], "elements": "O O Si Si Si Si O Si O O O Si O O O O O O O O Si Si Si Si O O O O O O O Si O O O O O O Si O Si O O O Si Si Si Si O O Si Si Si O O O Si O O O O O O Si Si Si O O O O O O Hf O O O Hf O Hf O O Hf Hf O Hf O O O O Hf O Hf Hf O O O O O O O O O O O O O O O O Hf O O Hf Hf O Hf O O O O Hf Hf Hf O Hf Hf Hf Hf O O O O O O Hf O O O O Hf Hf O O Hf O O O O O Mo Te O O O O Mo O O O O O Mo O O O Mo O O O Te Mo Mo O O", "tags": "010000111110011101010010010000100010011011011011111011111011000100110000112111222221222122211122112221212111111212222112121212211211222112112121111111111111111111111111111111", "positions_angstrom": [[1.488, 1.186, 7.12], [3.701, 1.542, 9.98], [5.208, 3.607, 6.464], [2.001, 6.512, 8.685], [0.108, 1.765, 7.815], [2.524, 10.424, 6.894], [0.376, 3.866, 11.195], [8.291, 1.108, 11.955], [3.583, 3.437, 11.855], [4.117, 0.779, 12.421], [7.138, 2.246, 12.171], [10.142, 4.735, 8.115], [2.964, 9.984, 8.413], [10.091, 8.863, 10.303], [4.711, 9.65, 10.44], [8.091, 10.372, 12.987], [0.076, 7.246, 5.321], [7.888, 7.74, 13.563], [6.92, 10.474, 6.333], [5.778, 9.206, 12.858], [5.449, 0.636, 6.667], [6.545, 5.991, 6.606], [4.283, 4.897, 11.786], [3.738, 6.014, 6.329], [5.057, 3.62, 8.081], [6.616, 3.798, 10.105], [7.717, 6.801, 5.85], [5.443, 2.107, 5.988], [2.614, 6.814, 5.497], [1.752, 9.341, 5.963], [1.86, 7.257, 10.108], [5.653, 4.68, 9.144], [9.348, 0.839, 7.306], [1.266, 7.563, 7.689], [7.627, 8.544, 11.09], [9.539, 5.99, 7.294], [3.376, 6.123, 7.914], [3.302, 8.739, 12.419], [9.597, 4.803, 10.858], [9.103, 8.836, 6.436], [4.488, 9.735, 12.052], [0.24, 1.79, 9.459], [10.342, 3.314, 7.334], [9.747, 1.759, 12.062], [6.953, 3.79, 11.682], [9.23, 7.217, 6.25], [3.317, 1.881, 11.519], [7.36, 8.948, 12.653], [4.557, 5.3, 10.215], [9.139, 4.442, 9.349], [0.401, 2.239, 11.032], [4.172, 0.146, 9.292], [2.568, 7.424, 12.962], [8.375, 4.544, 11.892], [9.925, 6.367, 10.913], [1.024, 7.609, 12.433], [0.459, 7.6, 10.908], [7.96, 9.428, 8.53], [1.738, 1.627, 11.668], [8.289, 0.467, 10.466], [6.523, 4.466, 6.038], [3.907, 4.44, 5.902], [3.986, 0.092, 6.147], [8.526, 9.413, 10.05], [1.427, 7.761, 6.072], [8.323, 10.082, 7.104], [5.777, 4.629, 12.453], [3.383, 6.056, 12.51], [5.176, 6.732, 6.139], [1.083, 5.178, 8.725], [6.45, 5.825, 8.257], [5.37, 0.556, 8.286], [0.279, 0.253, 17.861], [5.788, 8.003, 21.829], [7.493, 4.2, 23.857], [5.018, 7.372, 16.62], [5.738, 9.368, 20.357], [7.467, 8.278, 19.934], [7.494, 7.981, 25.236], [0.498, 6.734, 23.654], [3.994, 4.206, 23.866], [5.744, 5.316, 24.14], [3.992, 7.984, 25.242], [9.466, 8.058, 21.421], [5.744, 0.072, 24.148], [0.494, 4.205, 23.866], [9.243, 1.435, 25.628], [9.187, 0.24, 21.954], [2.243, 1.44, 25.636], [3.993, 2.736, 25.26], [5.744, 1.437, 25.626], [2.506, 9.249, 19.958], [7.609, 6.975, 21.536], [5.672, 2.816, 21.763], [2.244, 9.132, 25.673], [2.244, 3.884, 25.679], [1.002, 2.989, 20.254], [10.389, 5.692, 19.781], [9.24, 3.88, 25.678], [0.496, 9.459, 23.856], [3.986, 1.487, 23.673], [7.48, 5.53, 20.154], [2.242, 6.69, 25.619], [6.922, 9.045, 15.674], [7.492, 1.482, 23.671], [9.284, 5.511, 22.016], [9.646, 1.437, 16.493], [5.766, 5.512, 22.042], [9.518, 0.989, 19.15], [7.431, 1.714, 21.491], [5.595, 0.864, 16.232], [3.982, 6.735, 23.656], [9.0, 9.638, 20.119], [0.496, 7.982, 25.241], [5.746, 9.128, 25.668], [2.244, 0.078, 24.154], [7.494, 9.455, 23.85], [2.264, 8.159, 21.666], [7.551, 6.079, 15.909], [3.992, 9.459, 23.856], [0.633, 6.772, 21.494], [0.493, 2.735, 25.26], [4.106, 1.503, 21.569], [9.245, 6.685, 25.608], [0.343, 1.375, 21.458], [9.244, 5.316, 24.14], [2.243, 5.322, 24.145], [3.974, 6.798, 21.496], [5.699, 0.264, 22.034], [5.747, 3.882, 25.679], [1.238, 7.588, 19.537], [2.232, 0.795, 22.02], [5.742, 6.688, 25.606], [0.495, 1.487, 23.673], [7.494, 2.733, 25.256], [2.214, 5.593, 22.031], [9.262, 2.755, 21.643], [9.242, 9.125, 25.666], [9.514, 4.01, 15.363], [9.036, 4.224, 20.272], [9.245, 0.072, 24.149], [7.356, 3.052, 19.944], [7.492, 6.728, 23.652], [5.707, 4.368, 20.365], [2.009, 4.592, 18.188], [4.012, 2.416, 14.73], [5.944, 5.07, 18.127], [1.723, 7.169, 17.031], [4.056, 2.865, 17.452], [8.842, 3.028, 16.604], [8.901, 6.351, 14.446], [9.243, 3.848, 18.117], [9.997, 7.282, 15.507], [1.666, 1.776, 17.938], [7.278, 0.264, 20.123], [2.284, 3.119, 18.957], [2.427, 7.562, 14.568], [2.12, 9.562, 17.884], [4.167, 8.101, 19.86], [0.82, 9.719, 15.74], [5.804, 9.466, 18.183], [5.535, 9.54, 16.486], [7.048, 3.005, 16.278], [4.14, 5.488, 20.062], [9.823, 8.877, 18.259], [5.874, 5.838, 16.594], [3.753, 9.502, 15.744], [5.044, 4.654, 15.561], [4.023, 0.148, 20.085], [0.062, 6.964, 18.185], [2.14, 8.673, 16.097], [5.023, 2.65, 16.047], [3.785, 2.908, 20.042], [0.731, 10.27, 20.168]]}, "structure_after_r2SCAN": {"cell_angstrom": [10.5, 10.5, 31.0], "elements": "O O Si Si Si Si O Si O O O Si O O O O O O O O Si Si Si Si O O O O O O O Si O O O O O O Si O Si O O O Si Si Si Si O O Si Si Si O O O Si O O O O O O Si Si Si O O O O O O Hf O O O Hf O Hf O O Hf Hf O Hf O O O O Hf O Hf Hf O O O O O O O O O O O O O O O O Hf O O Hf Hf O Hf O O O O Hf Hf Hf O Hf Hf Hf Hf O O O O O O Hf O O O O Hf Hf O O Hf O O O O O Mo Te O O O O Mo O O O O O Mo O O O Mo O O O Te Mo Mo O O", "tags": "010000111110011101010010010000100010011011011011111011111011000100110000112111222221222122211122112221212111111212222112121212211211222112112121111111111111111111111111111111", "positions_angstrom": [[1.488, 1.186, 7.12], [3.696, 1.539, 9.975], [5.208, 3.607, 6.464], [2.001, 6.512, 8.685], [0.108, 1.765, 7.815], [2.524, 10.424, 6.894], [0.377, 3.865, 11.177], [8.291, 1.101, 11.95], [3.597, 3.428, 11.852], [4.115, 0.765, 12.41], [7.144, 2.244, 12.162], [10.142, 4.735, 8.115], [2.964, 9.984, 8.413], [10.096, 8.864, 10.31], [4.744, 9.661, 10.429], [8.105, 10.367, 12.982], [0.076, 7.246, 5.321], [7.906, 7.736, 13.585], [6.92, 10.474, 6.333], [5.794, 9.204, 12.857], [5.449, 0.636, 6.667], [6.545, 5.991, 6.606], [4.289, 4.894, 11.787], [3.738, 6.014, 6.329], [5.057, 3.62, 8.081], [6.619, 3.795, 10.098], [7.717, 6.801, 5.85], [5.443, 2.107, 5.988], [2.614, 6.814, 5.497], [1.752, 9.341, 5.963], [1.859, 7.259, 10.103], [5.653, 4.68, 9.144], [9.348, 0.839, 7.306], [1.266, 7.563, 7.689], [7.636, 8.537, 11.096], [9.539, 5.99, 7.294], [3.376, 6.123, 7.914], [3.318, 8.722, 12.356], [9.6, 4.81, 10.856], [9.103, 8.836, 6.436], [4.508, 9.726, 12.042], [0.237, 1.784, 9.455], [10.342, 3.314, 7.334], [9.746, 1.76, 12.046], [6.956, 3.788, 11.677], [9.23, 7.217, 6.25], [3.323, 1.875, 11.519], [7.378, 8.934, 12.668], [4.558, 5.293, 10.212], [9.135, 4.459, 9.347], [0.403, 2.239, 11.026], [4.172, 0.146, 9.292], [2.596, 7.43, 12.97], [8.378, 4.541, 11.883], [9.939, 6.369, 10.923], [1.046, 7.607, 12.442], [0.472, 7.604, 10.923], [7.96, 9.428, 8.53], [1.74, 1.634, 11.661], [8.284, 0.46, 10.462], [6.523, 4.466, 6.038], [3.907, 4.44, 5.902], [3.986, 0.092, 6.147], [8.527, 9.406, 10.054], [1.427, 7.761, 6.072], [8.323, 10.082, 7.104], [5.784, 4.63, 12.445], [3.391, 6.047, 12.508], [5.176, 6.732, 6.139], [1.083, 5.178, 8.725], [6.45, 5.825, 8.257], [5.37, 0.556, 8.286], [0.303, 0.022, 17.702], [5.804, 7.845, 21.903], [7.489, 4.024, 23.921], [5.102, 7.318, 16.715], [5.723, 9.223, 20.453], [7.441, 8.126, 19.98], [7.49, 7.804, 25.3], [0.494, 6.558, 23.718], [3.99, 4.029, 23.93], [5.74, 5.14, 24.204], [3.988, 7.807, 25.306], [9.481, 7.903, 21.437], [5.74, -0.104, 24.212], [0.49, 4.028, 23.93], [9.239, 1.259, 25.693], [9.226, 0.071, 21.951], [2.238, 1.263, 25.7], [3.989, 2.559, 25.324], [5.74, 1.261, 25.69], [2.44, 9.194, 20.132], [7.64, 6.842, 21.601], [5.635, 2.67, 21.741], [2.24, 8.956, 25.737], [2.239, 3.708, 25.743], [0.821, 2.861, 20.274], [10.341, 5.625, 19.849], [9.236, 3.704, 25.742], [0.492, 9.282, 23.92], [3.982, 1.31, 23.737], [7.522, 5.397, 20.226], [2.238, 6.513, 25.684], [7.05, 8.989, 15.807], [7.488, 1.306, 23.735], [9.294, 5.343, 22.091], [9.868, 1.496, 16.317], [5.766, 5.352, 22.101], [9.132, 0.351, 18.547], [7.41, 1.572, 21.581], [5.752, 0.822, 16.407], [3.978, 6.558, 23.72], [8.964, 9.468, 20.041], [0.491, 7.806, 25.305], [5.742, 8.952, 25.732], [2.24, -0.098, 24.218], [7.49, 9.278, 23.914], [2.187, 8.073, 21.801], [7.573, 6.079, 15.898], [3.988, 9.283, 23.92], [0.637, 6.65, 21.57], [0.489, 2.559, 25.325], [4.089, 1.358, 21.631], [9.241, 6.509, 25.672], [0.339, 1.234, 21.596], [9.24, 5.139, 24.204], [2.239, 5.146, 24.209], [3.963, 6.638, 21.55], [5.667, 0.125, 22.113], [5.743, 3.705, 25.743], [1.445, 7.354, 19.606], [2.222, 0.5, 22.028], [5.738, 6.512, 25.671], [0.491, 1.311, 23.738], [7.489, 2.557, 25.321], [2.221, 5.441, 22.076], [9.26, 2.577, 21.731], [9.238, 8.949, 25.73], [9.623, 4.139, 15.487], [9.082, 4.071, 20.356], [9.241, -0.104, 24.213], [7.415, 2.914, 20.027], [7.488, 6.552, 23.716], [5.768, 4.271, 20.402], [1.968, 4.462, 18.257], [4.252, 2.298, 14.748], [6.059, 4.981, 18.17], [2.001, 7.059, 17.024], [4.088, 2.782, 17.456], [8.976, 2.989, 16.598], [8.94, 6.347, 14.477], [9.329, 3.613, 18.214], [10.043, 7.281, 15.504], [1.602, 1.629, 17.965], [7.276, 0.129, 20.251], [2.153, 2.962, 19.017], [2.523, 7.589, 14.564], [2.216, 9.431, 17.954], [4.095, 8.029, 20.019], [0.898, 9.596, 15.83], [5.819, 9.35, 18.296], [5.649, 9.494, 16.594], [7.161, 2.979, 16.24], [4.194, 5.363, 20.086], [9.979, 8.465, 18.325], [5.939, 5.782, 16.65], [3.915, 9.456, 15.795], [5.07, 4.614, 15.64], [4.025, 0.036, 20.137], [0.297, 6.704, 18.228], [2.301, 8.6, 16.197], [5.16, 2.591, 16.125], [3.598, 2.738, 20.107], [0.626, 10.344, 20.027]]}, "run_times": ["melt and quench of 2 cells with the learned potential PET-MAD, 64 runs (174 atoms): 2,649 to 7,517 s each on 4 vCPUs (AMD EPYC, Intel Xeon).", "r²SCAN relaxation, 128 runs (174 atoms): 119 to 996 s each on 16 vCPUs (AMD EPYC, Intel Xeon).", "HSE06 single point, 4 runs (174 atoms): 611 to 1,104 s each on 16 vCPUs (AMD EPYC, Intel Xeon)."]}